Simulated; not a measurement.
{"material": "amorphous SiO₂/largely crystalline HfO₂ with an oxide layer of 75% La and 25% Ba", "family": "dipole layers between amorphous silica and largely crystalline hafnia", "design": {"dopant": "La", "codopant": "Ba", "share": 25}, "added_cations_1e14_per_cm2": {"Ba": 1.81, "La": 5.44}, "method": "Learned potentials made this structure. NEP89 quenched the two films, and PET-MAD relaxed them, and then, with every mass set to 25 u, melted the middle of the stack at 5000 K, held it at 3200 K for 4.5 ps, cooled it to 1400 K in 9 ps and then to 100 K, and relaxed it. r²SCAN at 500 eV (PAW, Γ point, dipole correction) then relaxed it for up to 12 steps, towards 0.12 eV/Å. Atoms tagged 0 stayed where the potentials put them, and those tagged 2 moved as one body. The undoped stacks' and crystalline oxides' values were calculated beforehand in the DFT code, with the same PAW files. A threshold shift is the vacuum step of a blank, which is the same stack with a layer of HfO₂, less this stack's.", "check_against_measurements": "This method missed its check: for six elements, differences between mean shifts were 0.32 V off, where 0.25 was allowed and predicting no change gives 0.44. That supports a large change's direction, and not its size. The other quantities are unchecked. No measured shift was compared for Ba.", "limits": "There is no silicon channel, gate metal or fixed charge, and the layer was put at the interface by hand. The potentials have no explicit long-range electrostatics. PET-MAD's energies favour large dipoles more than r²SCAN's do, so it probably exaggerates differences between layers. The slab's free faces can set its gap. The melt's height is fixed by an assumed volume for each oxide, which the added thickness mostly repeats.", "note": "This is one small glass. Its step scatters from glass to glass by 0.6 to 1.2 V, depending on the layer, so only the mean of many is a prediction. A state's shares are as the DFT code divides it among the atoms, and another division would give other shares.", "zero_of_the_shifts": "The blank only adds HfO₂ to HfO₂, which should shift nothing, yet its vacuum step lies 0.26 ± 0.05 V from that of the stack with no layer, for an unknown cause. So the zero of these shifts is unsure by about that much, and those from the blank were mostly more negative than the measured ones.", "threshold_shift_of_all_cells_V": {"mean": -0.888, "standard_error": 0.074, "cells": 128, "mean_from_the_stack_with_no_layer": -0.624}, "r2SCAN": {"vacuum_step_hafnia_less_silica_eV": 0.197, "slab_gap_eV": 3.694, "highest_filled_state_shares": {"O": 0.92, "Si": 0.0, "Hf": 0.05, "La": 0.03, "Ba": 0.0}, "lowest_empty_state_shares": {"O": 0.68, "Si": 0.26, "Hf": 0.0, "La": 0.03, "Ba": 0.02}, "threshold_shift_V": -1.224, "largest_force_left_eV_per_angstrom": 0.259, "dopants": {"Ba": {"effective_coordination_number": 4.8, "oxygen_bond_angstrom": 2.683, "share_of_its_oxygens_on_Si": 0.8, "share_of_its_oxygens_on_Hf": 0.2}, "La": {"effective_coordination_number": 5.06, "oxygen_bond_angstrom": 2.406, "share_of_its_oxygens_on_Si": 0.48, "share_of_its_oxygens_on_Hf": 0.52}}, "Si_O_Si_bridges": 42, "oxygens_on_one_Si": 12, "O_O_bonds": 0}, "structure_from_the_learned_potentials": {"cell_angstrom": [10.5, 10.5, 29.0], "elements": "O Si O Si O O O O O O Si O Si O O O O Si O Si O O O Si O O Si O O O O Si Si Si O O Si O Si O O O O O O O Si Si Si O Si O Si Si O Si O O O O Si O Si Si O O O O O O Si O O Hf O O O O O O O Hf O O Hf O O Hf Hf Hf Hf O O O O O Hf O O O O O Hf O Hf Hf Hf O Hf O Hf Hf O O O Hf O Hf Hf O O O O Hf O O O O O O Hf O O Hf O O Hf O O Hf Hf O O O La O O O Ba La La O O Ba O O O O O La La O La", "tags": "1000110001011011010110111001100111110001110011100010011110000100000001001121121222111222111222112121122121211221121121122122122221122211211222111111111111111111111", "positions_angstrom": [[10.435, 2.73, 14.283], [8.499, 0.38, 6.259], [6.005, 5.307, 7.851], [9.253, 5.872, 6.794], [8.743, 2.62, 10.98], [6.786, 3.691, 9.862], [2.183, 1.842, 8.039], [8.112, 10.235, 7.702], [0.698, 2.908, 6.119], [6.27, 9.196, 9.478], [9.8, 2.844, 6.966], [0.006, 4.248, 12.201], [1.065, 2.315, 9.085], [5.594, 0.103, 7.232], [3.211, 3.109, 11.206], [1.92, 4.762, 14.09], [1.512, 9.627, 7.708], [6.238, 8.06, 10.69], [10.091, 1.973, 8.303], [8.852, 6.753, 9.733], [4.261, 4.282, 9.335], [7.318, 10.379, 5.247], [7.027, 1.094, 9.5], [2.845, 4.302, 10.134], [6.196, 2.224, 11.865], [7.854, 5.862, 5.961], [1.434, 7.113, 5.944], [3.439, 0.314, 11.725], [2.679, 8.258, 9.674], [1.994, 0.681, 5.679], [9.397, 4.352, 7.332], [2.579, 1.61, 11.589], [0.784, 1.323, 13.908], [6.341, 8.203, 13.857], [9.668, 7.868, 10.52], [4.782, 7.349, 10.874], [5.011, 2.874, 6.044], [5.503, 6.865, 5.743], [4.252, 7.87, 5.751], [7.246, 6.911, 10.149], [2.482, 7.937, 12.311], [1.289, 1.474, 10.454], [9.069, 6.907, 8.057], [4.816, 9.271, 5.035], [1.952, 1.984, 13.018], [1.461, 3.879, 9.378], [0.405, 4.288, 13.811], [2.5, 8.381, 8.1], [2.096, 2.129, 6.435], [8.59, 2.023, 6.236], [3.129, 7.379, 10.979], [5.71, 4.23, 5.462], [5.738, 3.947, 8.727], [9.046, 4.227, 11.482], [9.18, 5.21, 10.188], [7.164, 2.263, 10.628], [4.896, 7.458, 13.922], [1.685, 7.072, 7.564], [0.053, 6.23, 5.826], [9.991, 10.393, 5.952], [1.025, 9.971, 6.178], [2.755, 5.757, 10.81], [6.66, 10.376, 8.414], [6.28, 5.552, 6.25], [3.852, 8.416, 7.218], [5.303, 1.534, 5.162], [3.381, 3.003, 6.01], [5.571, 2.79, 7.588], [1.128, 8.597, 5.349], [9.897, 5.329, 14.505], [5.718, 0.02, 5.609], [2.946, 6.941, 5.258], [3.018, 5.305, 18.25], [5.994, 0.622, 16.095], [6.395, 9.132, 22.145], [2.448, 0.336, 17.836], [2.439, 8.096, 18.662], [6.392, 3.885, 22.146], [8.02, 7.452, 19.332], [8.145, 3.559, 23.957], [8.145, 8.81, 23.958], [4.642, 5.0, 22.44], [7.583, 1.477, 15.535], [0.874, 2.286, 19.768], [9.929, 0.814, 19.791], [9.893, 9.133, 22.141], [1.151, 1.117, 23.905], [8.143, 10.248, 22.431], [1.388, 3.967, 18.763], [2.716, 0.943, 19.769], [8.023, 3.955, 18.623], [9.896, 1.159, 21.95], [4.645, 1.117, 23.904], [2.891, 3.886, 22.147], [10.239, 8.702, 15.994], [10.453, 7.726, 18.451], [4.645, 10.247, 22.432], [3.177, 2.827, 19.17], [1.142, 3.557, 23.965], [4.011, 3.711, 16.501], [4.152, 0.942, 15.208], [6.394, 6.409, 21.955], [2.893, 7.663, 23.536], [1.315, 3.073, 16.992], [2.893, 2.41, 23.532], [4.746, 3.841, 18.395], [9.894, 2.413, 23.533], [6.338, 5.259, 18.143], [1.34, 8.996, 17.274], [1.139, 8.81, 23.959], [1.144, 4.998, 22.439], [9.827, 6.436, 19.771], [8.078, 0.01, 20.28], [2.896, 1.163, 21.944], [6.372, 2.879, 19.363], [3.136, 6.684, 19.761], [4.639, 3.557, 23.96], [6.34, 6.467, 19.859], [3.006, 1.871, 16.56], [9.897, 3.882, 22.146], [8.137, 1.12, 23.902], [1.238, 5.526, 20.28], [1.15, 6.37, 23.908], [1.142, 10.249, 22.431], [8.115, 5.133, 20.343], [2.898, 6.413, 21.952], [2.892, 9.138, 22.15], [9.893, 6.409, 21.955], [8.146, 6.369, 23.91], [8.815, 2.139, 18.747], [6.339, 0.863, 19.486], [6.392, 1.16, 21.946], [4.645, 8.807, 23.958], [6.395, 7.661, 23.536], [2.452, 8.264, 15.693], [10.144, 10.426, 17.99], [9.894, 7.665, 23.534], [4.693, 5.1, 20.271], [4.593, 0.204, 20.217], [6.392, 2.412, 23.53], [8.146, 4.999, 22.437], [4.644, 6.366, 23.914], [6.03, 9.578, 14.702], [6.739, 10.258, 17.799], [3.499, 5.76, 15.377], [4.97, 1.665, 17.653], [0.006, 0.152, 13.155], [6.652, 8.59, 12.2], [10.442, 7.808, 13.71], [5.413, 4.388, 12.171], [3.491, 9.521, 13.893], [1.42, 0.872, 15.338], [8.285, 3.845, 16.688], [9.696, 10.304, 10.687], [7.598, 7.422, 14.507], [4.877, 7.694, 19.739], [1.158, 10.284, 20.35], [9.966, 4.811, 18.573], [5.359, 4.742, 14.255], [7.627, 5.029, 14.906], [8.531, 8.673, 17.39], [7.813, 4.629, 12.461], [9.628, 1.85, 16.479]]}, "structure_after_r2SCAN": {"cell_angstrom": [10.5, 10.5, 29.0], "elements": "O Si O Si O O O O O O Si O Si O O O O Si O Si O O O Si O O Si O O O O Si Si Si O O Si O Si O O O O O O O Si Si Si O Si O Si Si O Si O O O O Si O Si Si O O O O O O Si O O Hf O O O O O O O Hf O O Hf O O Hf Hf Hf Hf O O O O O Hf O O O O O Hf O Hf Hf Hf O Hf O Hf Hf O O O Hf O Hf Hf O O O O Hf O O O O O O Hf O O Hf O O Hf O O Hf Hf O O O La O O O Ba La La O O Ba O O O O O La La O La", "tags": "1000110001011011010110111001100111110001110011100010011110000100000001001121121222111222111222112121122121211221121121122122122221122211211222111111111111111111111", "positions_angstrom": [[10.602, 2.722, 14.035], [8.499, 0.38, 6.259], [6.005, 5.307, 7.851], [9.253, 5.872, 6.794], [8.759, 2.586, 10.888], [6.73, 3.652, 9.895], [2.183, 1.842, 8.039], [8.112, 10.235, 7.702], [0.698, 2.908, 6.119], [6.284, 9.177, 9.443], [9.8, 2.844, 6.966], [0.056, 4.219, 11.997], [1.05, 2.322, 9.068], [5.594, 0.103, 7.232], [3.153, 3.076, 11.123], [2.013, 4.774, 13.817], [1.512, 9.627, 7.708], [6.269, 8.043, 10.653], [10.091, 1.973, 8.303], [8.863, 6.726, 9.719], [4.247, 4.278, 9.295], [7.318, 10.379, 5.247], [7.032, 1.091, 9.462], [2.824, 4.3, 10.08], [6.241, 2.068, 11.866], [7.854, 5.862, 5.961], [1.434, 7.113, 5.944], [3.57, 0.268, 11.315], [2.7, 8.244, 9.66], [1.994, 0.681, 5.679], [9.397, 4.352, 7.332], [2.64, 1.513, 11.397], [0.852, 1.266, 13.743], [6.456, 8.377, 13.803], [9.692, 7.81, 10.535], [4.817, 7.332, 10.847], [5.011, 2.874, 6.044], [5.503, 6.865, 5.743], [4.252, 7.87, 5.751], [7.263, 6.903, 10.092], [2.538, 7.906, 12.276], [1.25, 1.457, 10.415], [9.069, 6.907, 8.057], [4.816, 9.271, 5.035], [2.183, 1.672, 12.928], [1.445, 3.892, 9.313], [0.492, 4.306, 13.597], [2.5, 8.381, 8.1], [2.096, 2.129, 6.435], [8.59, 2.023, 6.236], [3.174, 7.352, 10.943], [5.71, 4.23, 5.462], [5.738, 3.947, 8.727], [9.057, 4.188, 11.373], [9.158, 5.16, 10.07], [7.176, 2.221, 10.616], [4.958, 7.79, 13.979], [1.685, 7.072, 7.564], [0.053, 6.23, 5.826], [9.991, 10.393, 5.952], [1.025, 9.971, 6.178], [2.762, 5.752, 10.754], [6.66, 10.376, 8.414], [6.28, 5.552, 6.25], [3.852, 8.416, 7.218], [5.303, 1.534, 5.162], [3.381, 3.003, 6.01], [5.571, 2.79, 7.588], [1.128, 8.597, 5.349], [9.968, 5.338, 14.274], [5.718, 0.02, 5.609], [2.946, 6.941, 5.258], [3.073, 5.463, 17.857], [6.089, 1.024, 15.66], [6.471, 9.323, 21.768], [2.558, 0.44, 17.536], [2.383, 8.226, 18.315], [6.468, 4.077, 21.77], [8.062, 7.621, 18.926], [8.221, 3.75, 23.58], [8.221, 9.002, 23.581], [4.719, 5.191, 22.063], [7.384, 2.257, 15.005], [0.965, 2.443, 19.46], [10.008, 0.955, 19.447], [9.97, 9.325, 21.765], [1.227, 1.308, 23.528], [8.219, 10.44, 22.055], [1.425, 4.104, 18.427], [2.804, 1.092, 19.432], [8.122, 4.122, 18.343], [9.973, 1.35, 21.574], [4.721, 1.308, 23.527], [2.967, 4.078, 21.77], [10.177, 8.992, 15.589], [10.431, 7.865, 17.944], [4.721, 10.438, 22.056], [3.224, 2.947, 18.713], [1.218, 3.748, 23.588], [4.058, 3.838, 16.164], [4.189, 1.123, 14.895], [6.47, 6.601, 21.578], [2.969, 7.854, 23.16], [1.299, 3.159, 16.679], [2.969, 2.602, 23.155], [4.818, 3.997, 18.046], [9.97, 2.604, 23.156], [6.436, 5.379, 17.748], [1.28, 9.2, 16.924], [1.215, 9.002, 23.582], [1.22, 5.189, 22.063], [9.9, 6.652, 19.384], [8.145, 0.17, 19.917], [2.972, 1.355, 21.568], [6.441, 3.056, 19.036], [3.176, 6.856, 19.368], [4.716, 3.748, 23.584], [6.399, 6.63, 19.476], [3.032, 2.011, 16.309], [9.973, 4.074, 21.769], [8.213, 1.312, 23.525], [1.324, 5.713, 19.905], [1.226, 6.561, 23.532], [1.219, 10.441, 22.055], [8.196, 5.348, 19.984], [2.974, 6.604, 21.576], [2.968, 9.329, 21.773], [9.969, 6.6, 21.578], [8.222, 6.56, 23.534], [8.897, 2.314, 18.47], [6.457, 1.065, 19.091], [6.468, 1.351, 21.569], [4.721, 8.998, 23.581], [6.471, 7.852, 23.16], [2.359, 8.356, 15.349], [10.224, 10.601, 17.648], [9.97, 7.857, 23.157], [4.76, 5.26, 19.881], [4.709, 0.381, 19.83], [6.468, 2.603, 23.153], [8.222, 5.19, 22.06], [4.72, 6.558, 23.538], [6.385, 9.85, 14.509], [7.122, 10.756, 17.272], [3.453, 5.985, 15.2], [5.057, 1.829, 17.317], [0.014, 0.17, 12.949], [6.736, 8.605, 12.123], [10.539, 7.793, 13.479], [5.33, 4.169, 12.174], [3.509, 9.668, 13.7], [1.426, 0.818, 15.194], [8.584, 4.021, 16.466], [9.629, 10.285, 10.619], [7.637, 7.512, 14.495], [4.939, 7.832, 19.22], [1.24, 10.434, 19.988], [10.052, 4.998, 18.286], [5.358, 5.054, 14.062], [7.66, 5.02, 14.734], [8.444, 8.759, 16.879], [7.817, 4.58, 12.333], [9.547, 1.917, 16.173]]}, "run_times": ["melt and quench of 2 cells with the learned potential PET-MAD, 64 runs (163 atoms): 2,052 to 6,384 s each on 4 vCPUs (AMD EPYC, Intel Xeon).", "r²SCAN relaxation, 128 runs (163 atoms): 150 to 1,364 s each on 16 vCPUs (AMD EPYC, Intel Xeon).", "HSE06 single point, 4 runs (163 atoms): 572 to 714 s each on 16 vCPUs (AMD EPYC)."]}